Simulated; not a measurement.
{"material": "Lu₃Si₅ on CdTe(110)", "family": "semiconductors under one contact", "design": {"semiconductor": "CdTe", "face": "(110)", "contact": "Lu3Si5"}, "name": "Lu₃Si₅ on CdTe(110)", "semiconductor": "CdTe", "semiconductor_face": "(110)", "contact": "Lu3Si5", "contact_structure": "AlB₂ type with ordered vacancies", "contact_space_group": "P-62m", "spin": "none, so any magnetic order is left out", "terminating_element": null, "segregated_element": null, "method": "Periodic cells of alternating semiconductor and contact, each with two interfaces and its own orientation of the contact, which takes the strain. The learned potential PET-MAD chose each cell's endings and arrangement. Our DFT code then relaxed all but the semiconductor's middle in r²SCAN (PAW, 480 eV). A barrier joins r²SCAN's Fermi level to the bulk's HSE06 band edges through the electrostatic potential in that middle, with spin–orbit coupling in the valence edge. It and the interface energy are means of the cell's two interfaces. The interface energy is against the bulk semiconductor and the strained contact, whose strain energy is the learned potential's, at the chemical potentials given, which are in the middle of any range that is left free, and against the pure element for any added atoms. That with no reservoir has each cell at the potentials that favour it least, of those that the two crystals allow. A relaxation has settled once its forces are under 0.12 eV/Å and the next step promises under 0.03 eV, or once they are under 0.35 eV/Å and two steps have gained under 0.03 eV.", "check_against_measurements": {"summary": "The calculated electron barriers were compared with 84 published values, for cleanly laid metals and a few silicides on 16 semiconductors, and their difference between two semiconductors under one contact was 0.42 eV off (root mean square), or 0.38 eV without two partly finished cases. Diamond, SiC, GaN and ZnO were then set aside, as their barriers had been 0.6 to 1.2 eV off in separate checks of changing the contact, and on the other eleven it was 0.30 eV off, against 0.58 eV for predicting none, with barriers that were 0.16 eV too low on average, and nearly 0.4 eV on ZnS, ZnTe and CdTe. The difference between two contacts on one III–V crystal was worse than predicting none, and so was that between two nitrides or other such compounds on Si or Ge. On Ge, counting a later comparison, six of the seven contacts that were calculated under 0.35 eV measure 0.49 to 0.60. The ordered alloys, InAs, GaSb, AlSb, AlP, BP, BAs, BeTe, CdSe, the polar faces of CdS, compound contacts on any of these but Si and Ge, hole barriers, interface energies and the effect of changing the face are unchecked.", "properties": {"electron barrier": {"bar": "missed, with an error in a change of 0.42 eV, against a bar of 0.40 and 1.50 for predicting no change, once two partly finished cases are counted", "least_change_taken_as_resolved": "0.45 eV"}}, "failed": {"a barrier's change between two contacts on one III–V crystal": "an error in a change of 0.22 eV, against a bar of 0.40 and 0.17 for predicting no change", "a barrier's change between two nitrides or other such compounds on Si or Ge": "an error in a change of 0.36 eV, against a bar of 0.40 and 0.26 for predicting no change"}}, "known_limit": "Where our DFT code holds a lanthanide's 4f shell in the core, it uses pslibrary's PAW files with an added f projector. That projector was set by agreement with VASP, so a repeat in VASP isn't wholly independent.", "notes": ["the 4f electrons of Lu are held in the core, as for a trivalent atom", "every interface is clean and at 0 K; the search lets the outer 3 to 4 Å of each crystal mix, which for a reactive metal can take up most or all of the contact, as that may be only 11 Å thick", "the search is short and can miss the lowest arrangement, and the barriers have no image lowering or band bending", "the k-mesh is shifted to leave out the zone's centre, so states at a band's very edge aren't sampled; a negative barrier means that the Fermi level lies in the band, and its size is rough", "VASP supplied the band edges' small steps from the k-mesh to the true extrema, and the spin–orbit shift"], "caution": "Some of these results are doubtful; see the notes after them.", "electron_barrier_eV": 0.13, "hole_barrier_eV": 1.12, "hse06_band_gap_eV": 1.24, "interface_energy_J_per_m2": 0.17, "interface_energy_with_no_reservoir_J_per_m2": 0.77, "values_are": "means over the cells", "cells_without_a_result": 0, "barrier_standard_error_eV": 0.1, "barrier_standard_error_is": "from the difference between a cell's two interfaces", "chemical_potentials_against_the_elements_eV": {"Cd": -0.57, "Te": -0.57, "Lu": -0.87, "Si": -0.52}, "cells": [{"contact_face": "(11-20)", "contact_strains_percent": [1.8, -1.0], "area_angstrom2": 91.3, "formula": "Cd33Lu31Si41Te37", "electron_barrier_eV": 0.04, "hole_barrier_eV": 1.2, "interface_energy_J_per_m2": -0.04, "rough_electron_barriers_at_the_semiconductors_upper_and_lower_faces_from_the_field_in_its_middle_eV": [0.32, -0.25], "k_mesh": [4, 2, 1], "largest_force_eV_per_angstrom": 0.091, "relaxation_settled": true, "thickest_mixed_layer_angstrom": 1.0, "contact_atoms": 72, "contact_atoms_over_3.6_angstrom_from_the_semiconductors": 55, "structure_from_the_learned_potential": {"lattice_angstrom": [[4.639, 6.561, 0.0], [-9.278, 6.561, 0.0], [0.829, 0.247, 42.475]], "species": ["Si", "Si", "Si", "Si", "Si", "Si", "Si", "Si", "Si", "Si", "Si", "Lu", "Lu", "Lu", "Lu", "Lu", "Lu", "Te", "Cd", "Te", "Te", "Lu", "Cd", "Cd", "Te", "Te", "Cd", "Te", "Te", "Cd", "Cd", "Te", "Te", "Cd", "Cd", "Cd", "Te", "Te", "Te", "Te", "Cd", "Cd", "Cd", "Te", "Te", "Te", "Cd", "Cd", "Cd", "Te", "Te", "Te", "Cd", "Cd", "Cd", "Te", "Te", "Te", "Cd", "Cd", "Cd", "Te", "Te", "Te", "Cd", "Cd", "Cd", "Te", "Te", "Te", "Cd", "Cd", "Cd", "Te", "Te", "Te", "Cd", "Cd", "Cd", "Cd", "Cd", "Cd", "Te", "Te", "Te", "Te", "Te", "Te", "Lu", "Lu", "Lu", "Lu", "Lu", "Lu", "Si", "Si", "Si", "Si", "Si", "Si", "Si", "Si", "Si", "Si", "Lu", "Lu", "Lu", "Lu", "Lu", "Lu", "Si", "Si", "Si", "Si", "Si", "Si", "Si", "Si", "Si", "Si", "Lu", "Lu", "Lu", "Lu", "Lu", "Lu", "Si", "Si", "Si", "Si", "Si", "Si", "Si", "Si", "Si", "Si", "Lu", "Lu", "Lu", "Lu", "Lu", "Lu"], "cartesian_positions_angstrom": [[-6.498, 6.172, -19.451], [-4.229, 9.441, -19.304], [-1.084, 7.22, -19.026], [-3.21, 3.781, -18.903], [-0.544, 1.971, -18.896], [2.001, 5.058, -18.904], [-4.961, 5.056, -17.894], [-8.007, 7.29, -17.875], [-2.714, 8.334, -17.765], [-5.612, 10.435, -17.528], [0.404, 6.189, -17.535], [-2.958, 11.11, -17.163], [-5.344, 7.686, -16.963], [-2.331, 5.577, -16.927], [3.199, 6.721, -16.91], [0.848, 3.421, -16.836], [-0.019, 8.949, -16.81], [-1.889, 2.86, -15.466], [-8.324, 6.751, -15.038], [1.714, 5.396, -14.682], [-2.014, 9.882, -14.554], [-5.036, 10.62, -14.514], [-4.018, 5.982, -14.372], [-1.128, 6.316, -14.137], [-6.149, 8.048, -13.845], [-4.644, 11.657, -11.725], [-2.251, 10.137, -11.591], [-4.512, 5.078, -11.612], [-0.134, 4.977, -11.584], [2.284, 3.473, -11.498], [-2.361, 3.524, -10.904], [-2.289, 8.351, -9.384], [-6.967, 8.257, -9.318], [-0.126, 6.534, -9.23], [-9.217, 6.564, -9.219], [-4.589, 6.707, -9.281], [2.285, 8.038, -9.115], [-4.624, 4.986, -7.02], [-4.621, 11.454, -6.968], [-0.026, 4.903, -6.947], [-2.267, 9.855, -6.932], [-6.968, 9.848, -6.925], [-2.349, 3.298, -6.886], [-2.32, 8.201, -4.639], [-6.959, 8.201, -4.639], [-2.32, 1.64, -4.639], [-4.639, 6.561, -4.639], [-9.278, 6.561, -4.639], [0.0, 6.561, -4.639], [-4.639, 4.92, -2.32], [-4.639, 11.481, -2.32], [0.0, 4.92, -2.32], [-2.32, 9.841, -2.32], [-6.959, 9.841, -2.32], [-2.32, 3.28, -2.32], [-2.32, 8.201, 0.0], [-6.959, 8.201, 0.0], [-2.32, 1.64, 0.0], [-4.639, 6.561, 0.0], [-9.278, 6.561, 0.0], [0.0, 6.561, 0.0], [-4.639, 4.92, 2.32], [-4.639, 11.481, 2.32], [0.0, 4.92, 2.32], [-2.32, 9.841, 2.32], [-6.959, 9.841, 2.32], [-2.32, 3.28, 2.32], [-2.32, 8.201, 4.639], [-6.959, 8.201, 4.639], [-2.32, 1.64, 4.639], [-4.639, 6.561, 4.639], [-9.278, 6.561, 4.639], [0.0, 6.561, 4.639], [-4.599, 4.777, 6.858], [-4.72, 11.404, 6.906], [-0.01, 4.855, 6.83], [-2.366, 9.799, 6.993], [-7.023, 9.691, 7.083], [-2.26, 3.135, 7.116], [-4.53, 6.732, 8.799], [-0.032, 6.733, 8.961], [-0.004, -0.02, 9.088], [-6.939, 8.098, 9.469], [-2.303, 8.381, 9.465], [-2.354, 1.613, 9.685], [-0.092, 4.44, 10.537], [-4.886, 10.981, 11.248], [-4.166, 5.23, 11.317], [-4.508, 8.07, 12.47], [-6.845, 4.764, 12.616], [0.954, 9.071, 12.602], [1.702, 3.686, 12.658], [-1.437, 5.825, 12.691], [-0.689, 0.435, 12.719], [-1.829, 8.606, 13.429], [-7.186, 7.492, 13.452], [1.304, 6.408, 13.517], [-1.059, 3.091, 13.549], [-3.616, 9.845, 14.513], [-5.407, 6.248, 14.523], [-2.741, 4.286, 14.718], [2.976, 5.226, 14.746], [-0.279, 7.51, 14.868], [0.534, 2.011, 14.912], [0.118, 4.754, 15.755], [2.434, 8.033, 15.794], [-2.932, 6.944, 15.844], [-0.657, 10.193, 15.845], [-6.092, 9.131, 15.846], [-3.744, 12.442, 15.854], [-3.351, 9.665, 16.831], [-5.696, 6.419, 16.839], [2.524, 5.508, 17.11], [0.03, 2.362, 17.28], [0.159, 7.182, 17.245], [-2.299, 4.005, 17.092], [-1.724, 8.518, 18.037], [-4.082, 5.264, 18.041], [-4.963, 10.812, 18.051], [-7.338, 7.577, 18.027], [-4.528, 8.04, 19.018], [-2.208, 11.327, 19.021], [1.734, 3.626, 19.161], [4.046, 6.888, 19.163], [-1.508, 5.872, 19.14], [0.839, 9.192, 19.139], [1.269, 6.402, 19.665], [-1.033, 3.109, 19.759], [-2.167, 8.83, 20.414], [-4.476, 5.537, 20.412], [-4.582, 10.548, 20.425], [-6.902, 7.27, 20.419], [2.808, 5.316, 21.218], [0.514, 2.026, 21.246], [-0.278, 7.496, 21.142], [-2.595, 4.206, 21.234], [0.132, 4.791, 22.293], [2.418, 8.004, 22.299], [-2.932, 6.9, 22.389], [-0.61, 10.179, 22.4], [-6.119, 9.184, 22.419], [-3.805, 12.467, 22.427]]}, "structure_relaxed_in_r2scan": {"lattice_angstrom": [[4.639, 6.561, 0.0], [-9.278, 6.561, 0.0], [0.826, 0.262, 42.473]], "species": ["Si", "Si", "Si", "Si", "Si", "Si", "Si", "Si", "Si", "Si", "Si", "Lu", "Lu", "Lu", "Lu", "Lu", "Lu", "Te", "Cd", "Te", "Te", "Lu", "Cd", "Cd", "Te", "Te", "Cd", "Te", "Te", "Cd", "Cd", "Te", "Te", "Cd", "Cd", "Cd", "Te", "Te", "Te", "Te", "Cd", "Cd", "Cd", "Te", "Te", "Te", "Cd", "Cd", "Cd", "Te", "Te", "Te", "Cd", "Cd", "Cd", "Te", "Te", "Te", "Cd", "Cd", "Cd", "Te", "Te", "Te", "Cd", "Cd", "Cd", "Te", "Te", "Te", "Cd", "Cd", "Cd", "Te", "Te", "Te", "Cd", "Cd", "Cd", "Cd", "Cd", "Cd", "Te", "Te", "Te", "Te", "Te", "Te", "Lu", "Lu", "Lu", "Lu", "Lu", "Lu", "Si", "Si", "Si", "Si", "Si", "Si", "Si", "Si", "Si", "Si", "Lu", "Lu", "Lu", "Lu", "Lu", "Lu", "Si", "Si", "Si", "Si", "Si", "Si", "Si", "Si", "Si", "Si", "Lu", "Lu", "Lu", "Lu", "Lu", "Lu", "Si", "Si", "Si", "Si", "Si", "Si", "Si", "Si", "Si", "Si", "Lu", "Lu", "Lu", "Lu", "Lu", "Lu"], "cartesian_positions_angstrom": [[-6.481, 6.156, -19.429], [-4.225, 9.428, -19.276], [-1.071, 7.216, -19.016], [-3.244, 3.781, -18.903], [-0.515, 1.955, -18.874], [2.01, 5.042, -18.889], [-4.98, 5.055, -17.876], [-8.002, 7.255, -17.851], [-2.715, 8.319, -17.775], [-5.604, 10.41, -17.517], [0.411, 6.178, -17.51], [-2.942, 11.088, -17.14], [-5.338, 7.685, -16.957], [-2.317, 5.572, -16.954], [3.183, 6.719, -16.9], [0.849, 3.404, -16.829], [-0.027, 8.925, -16.819], [-1.91, 2.875, -15.484], [-8.397, 6.758, -15.003], [1.74, 5.348, -14.666], [-2.051, 9.87, -14.521], [-5.023, 10.584, -14.523], [-4.045, 5.932, -14.483], [-1.047, 6.52, -14.338], [-6.231, 8.04, -13.792], [-4.669, 11.663, -11.682], [-2.268, 10.18, -11.592], [-4.503, 5.08, -11.617], [-0.106, 4.989, -11.607], [2.268, 3.435, -11.576], [-2.331, 3.551, -10.912], [-2.286, 8.345, -9.387], [-6.952, 8.25, -9.314], [-0.125, 6.508, -9.263], [-9.215, 6.571, -9.221], [-4.584, 6.684, -9.302], [2.282, 8.048, -9.118], [-4.625, 4.984, -6.999], [-4.624, 11.456, -6.949], [-0.021, 4.906, -6.933], [-2.273, 9.846, -6.964], [-6.967, 9.836, -6.959], [-2.35, 3.296, -6.911], [-2.32, 8.201, -4.639], [-6.959, 8.201, -4.639], [-2.32, 1.64, -4.639], [-4.639, 6.561, -4.639], [-9.278, 6.561, -4.639], [0.0, 6.561, -4.639], [-4.639, 4.92, -2.32], [-4.639, 11.481, -2.32], [0.0, 4.92, -2.32], [-2.32, 9.841, -2.32], [-6.959, 9.841, -2.32], [-2.32, 3.28, -2.32], [-2.32, 8.201, 0.0], [-6.959, 8.201, 0.0], [-2.32, 1.64, 0.0], [-4.639, 6.561, 0.0], [-9.278, 6.561, 0.0], [0.0, 6.561, 0.0], [-4.639, 4.92, 2.32], [-4.639, 11.481, 2.32], [0.0, 4.92, 2.32], [-2.32, 9.841, 2.32], [-6.959, 9.841, 2.32], [-2.32, 3.28, 2.32], [-2.32, 8.201, 4.639], [-6.959, 8.201, 4.639], [-2.32, 1.64, 4.639], [-4.639, 6.561, 4.639], [-9.278, 6.561, 4.639], [0.0, 6.561, 4.639], [-4.603, 4.789, 6.845], [-4.734, 11.406, 6.881], [-0.012, 4.872, 6.822], [-2.371, 9.824, 7.009], [-7.039, 9.703, 7.111], [-2.258, 3.16, 7.141], [-4.569, 6.712, 8.851], [-0.045, 6.733, 9.016], [-0.047, -0.04, 9.115], [-6.975, 8.088, 9.454], [-2.341, 8.377, 9.418], [-2.365, 1.63, 9.645], [-0.105, 4.421, 10.523], [-4.893, 10.982, 11.278], [-4.175, 5.228, 11.366], [-4.501, 8.072, 12.516], [-6.852, 4.769, 12.65], [0.964, 9.068, 12.642], [1.683, 3.687, 12.679], [-1.416, 5.82, 12.701], [-0.667, 0.449, 12.759], [-1.797, 8.591, 13.396], [-7.199, 7.501, 13.437], [1.318, 6.397, 13.555], [-1.063, 3.112, 13.578], [-3.578, 9.818, 14.549], [-5.422, 6.258, 14.551], [-2.762, 4.304, 14.731], [3.014, 5.204, 14.757], [-0.272, 7.508, 14.865], [0.53, 2.023, 14.89], [0.118, 4.76, 15.738], [2.441, 8.039, 15.784], [-2.922, 6.96, 15.844], [-0.663, 10.192, 15.847], [-6.096, 9.128, 15.847], [-3.731, 12.455, 15.866], [-3.358, 9.677, 16.844], [-5.683, 6.417, 16.843], [2.539, 5.506, 17.1], [0.089, 2.327, 17.264], [0.149, 7.199, 17.25], [-2.309, 4.016, 17.079], [-1.72, 8.519, 18.023], [-4.08, 5.272, 18.034], [-4.962, 10.815, 18.046], [-7.315, 7.567, 18.042], [-4.526, 8.046, 19.001], [-2.208, 11.328, 19.006], [1.766, 3.624, 19.18], [4.072, 6.867, 19.186], [-1.531, 5.876, 19.146], [0.829, 9.223, 19.147], [1.27, 6.406, 19.646], [-1.023, 3.108, 19.759], [-2.093, 8.785, 20.369], [-4.412, 5.495, 20.396], [-4.641, 10.592, 20.406], [-6.942, 7.304, 20.405], [2.801, 5.326, 21.221], [0.495, 2.041, 21.267], [-0.248, 7.482, 21.148], [-2.567, 4.193, 21.24], [0.135, 4.805, 22.302], [2.419, 8.002, 22.298], [-2.9, 6.891, 22.415], [-0.582, 10.163, 22.412], [-6.127, 9.197, 22.447], [-3.822, 12.472, 22.46]]}}, {"contact_face": "(10-11)", "contact_strains_percent": [1.8, 0.8], "area_angstrom2": 91.3, "formula": "Cd36Lu31Si42Te39", "electron_barrier_eV": 0.24, "hole_barrier_eV": 1.01, "interface_energy_J_per_m2": 0.25, "rough_electron_barriers_at_the_semiconductors_upper_and_lower_faces_from_the_field_in_its_middle_eV": [0.29, 0.18], "k_mesh": [4, 2, 1], "largest_force_eV_per_angstrom": 0.079, "relaxation_settled": true, "thickest_mixed_layer_angstrom": 0.7, "contact_atoms": 73, "contact_atoms_over_3.6_angstrom_from_the_semiconductors": 55, "structure_from_the_learned_potential": {"lattice_angstrom": [[0.0, 6.561, 0.0], [-13.917, 0.0, 0.0], [-2.347, -2.662, 44.447]], "species": ["Lu", "Lu", "Si", "Si", "Si", "Si", "Lu", "Lu", "Si", "Si", "Si", "Si", "Lu", "Lu", "Si", "Si", "Lu", "Lu", "Cd", "Te", "Lu", "Cd", "Te", "Te", "Te", "Te", "Te", "Cd", "Cd", "Cd", "Cd", "Te", "Cd", "Te", "Te", "Cd", "Te", "Te", "Te", "Cd", "Cd", "Cd", "Te", "Te", "Te", "Cd", "Cd", "Cd", "Te", "Te", "Te", "Cd", "Cd", "Cd", "Te", "Te", "Te", "Cd", "Cd", "Cd", "Te", "Te", "Te", "Cd", "Cd", "Cd", "Te", "Te", "Te", "Cd", "Cd", "Cd", "Te", "Te", "Te", "Cd", "Cd", "Cd", "Cd", "Te", "Cd", "Te", "Te", "Cd", "Cd", "Cd", "Cd", "Te", "Te", "Te", "Te", "Te", "Cd", "Lu", "Lu", "Te", "Lu", "Lu", "Si", "Si", "Lu", "Lu", "Si", "Si", "Si", "Si", "Lu", "Lu", "Si", "Si", "Si", "Si", "Lu", "Lu", "Si", "Si", "Lu", "Lu", "Si", "Si", "Si", "Si", "Lu", "Lu", "Si", "Si", "Si", "Si", "Lu", "Lu", "Si", "Si", "Lu", "Lu", "Si", "Si", "Si", "Si", "Lu", "Lu", "Si", "Si", "Si", "Si", "Lu", "Lu", "Si", "Si"], "cartesian_positions_angstrom": [[-12.073, 3.278, -18.544], [-5.116, 0.017, -18.543], [-9.117, 4.57, -18.145], [-2.175, 1.342, -18.147], [-2.392, 5.505, -18.061], [-9.397, 2.181, -17.917], [-13.678, 6.377, -17.43], [-6.741, 3.267, -17.351], [-4.109, 4.395, -16.93], [-4.163, 2.073, -16.9], [-11.142, 1.108, -16.806], [-10.914, 5.334, -16.71], [-1.484, 3.386, -16.336], [-8.357, 6.549, -16.269], [-12.687, 4.139, -15.855], [-5.694, 5.636, -15.815], [-3.006, 0.044, -15.466], [-10.064, 3.137, -15.087], [-13.203, 1.687, -14.984], [-7.268, 2.127, -14.416], [-4.612, 3.486, -14.326], [-0.302, 5.596, -14.237], [-2.089, 2.092, -13.562], [-11.206, 1.271, -13.14], [-9.23, 5.02, -12.042], [-4.638, 5.042, -11.771], [-13.858, 5.056, -11.479], [-7.054, 3.436, -11.458], [-11.529, 3.44, -11.385], [-2.287, 3.586, -11.066], [-9.334, 6.471, -9.548], [-7.003, 1.604, -9.363], [-4.68, 0.026, -9.242], [-2.338, 1.612, -9.132], [-11.486, 1.731, -9.125], [-13.804, 0.178, -9.186], [0.015, 4.946, -6.972], [-9.23, 5.005, -7.065], [-4.687, 4.9, -6.986], [-11.528, 3.384, -6.835], [-7.014, 3.232, -6.977], [-2.319, 3.347, -6.866], [-11.598, 1.64, -4.639], [-6.959, 1.64, -4.639], [-2.32, 1.64, -4.639], [-9.278, 0.0, -4.639], [-4.639, 0.0, -4.639], [0.0, 0.0, -4.639], [-9.278, 4.92, -2.32], [-4.639, 4.92, -2.32], [0.0, 4.92, -2.32], [-6.959, 3.28, -2.32], [-2.32, 3.28, -2.32], [-11.598, 3.28, -2.32], [-6.959, 1.64, 0.0], [-2.32, 1.64, 0.0], [-11.598, 1.64, 0.0], [-4.639, 0.0, 0.0], [0.0, 0.0, 0.0], [-9.278, 0.0, 0.0], [-4.639, 4.92, 2.32], [0.0, 4.92, 2.32], [-9.278, 4.92, 2.32], [-2.32, 3.28, 2.32], [-11.598, 3.28, 2.32], [-6.959, 3.28, 2.32], [-2.32, 1.64, 4.639], [-11.598, 1.64, 4.639], [-6.959, 1.64, 4.639], [0.0, 0.0, 4.639], [-9.278, 0.0, 4.639], [-4.639, 0.0, 4.639], [0.001, 4.868, 6.856], [-9.33, 4.99, 7.052], [-4.581, 4.951, 7.022], [-11.596, 3.222, 6.972], [-6.97, 3.405, 6.869], [-2.293, 3.202, 6.981], [-4.557, 0.138, 9.284], [-6.937, 1.682, 9.172], [-9.343, 0.168, 9.371], [-11.793, 1.643, 9.391], [-2.172, 1.71, 9.431], [-0.064, 6.276, 9.352], [-12.563, 4.122, 10.638], [-1.683, 4.242, 10.772], [-6.768, 3.553, 11.237], [-9.436, 4.679, 11.454], [-4.348, 5.1, 11.699], [-10.804, 1.236, 13.265], [-13.707, 4.845, 13.418], [-6.725, 1.661, 13.434], [-8.178, 5.482, 13.941], [-11.006, 4.059, 14.128], [-4.199, 0.306, 14.184], [-1.638, 1.691, 14.459], [-12.912, 0.608, 15.206], [-5.856, 3.869, 15.309], [-9.991, 1.672, 15.704], [-3.211, 4.73, 15.736], [-0.511, 3.884, 16.178], [-7.359, 0.651, 16.276], [-11.451, 5.171, 16.651], [-4.556, 1.814, 16.705], [-11.788, 2.786, 16.73], [-4.799, 6.024, 16.839], [-2.088, 0.457, 17.288], [-9.035, 3.828, 17.31], [-13.337, 6.066, 17.808], [-6.382, 2.774, 17.885], [-6.658, 5.167, 18.091], [-13.628, 1.914, 18.074], [-10.672, 0.676, 18.43], [-3.707, 3.915, 18.459], [-7.914, 1.219, 18.97], [-0.926, 4.5, 18.936], [-12.067, 3.933, 19.41], [-5.125, 0.641, 19.45], [-9.137, 5.207, 19.809], [-2.159, 1.896, 19.785], [-9.448, 2.799, 19.998], [-2.478, 6.052, 19.991], [-6.746, 3.772, 20.575], [-13.692, 0.478, 20.547], [-11.006, 6.064, 21.083], [-4.027, 2.776, 21.084], [-11.296, 1.907, 21.302], [-4.326, 5.175, 21.292], [-8.379, 0.66, 21.709], [-1.396, 3.92, 21.691], [-5.584, 1.276, 22.167], [-12.533, 4.523, 22.178], [-9.762, 3.937, 22.668], [-2.789, 0.645, 22.636], [-6.846, 5.182, 23.052], [-13.773, 1.897, 23.04], [-7.129, 2.788, 23.258], [-0.158, 6.055, 23.262], [-4.418, 3.792, 23.76], [-11.381, 0.485, 23.795], [-8.693, 6.065, 24.356], [-1.712, 2.758, 24.352], [-8.973, 1.894, 24.548], [-2.02, 5.17, 24.538], [-6.043, 0.634, 24.878], [-12.996, 3.908, 24.931], [-3.281, 1.175, 25.378], [-10.218, 4.538, 25.466]]}, "structure_relaxed_in_r2scan": {"lattice_angstrom": [[0.0, 6.561, 0.0], [-13.917, 0.0, 0.0], [-2.288, -2.648, 44.51]], "species": ["Lu", "Lu", "Si", "Si", "Si", "Si", "Lu", "Lu", "Si", "Si", "Si", "Si", "Lu", "Lu", "Si", "Si", "Lu", "Lu", "Cd", "Te", "Lu", "Cd", "Te", "Te", "Te", "Te", "Te", "Cd", "Cd", "Cd", "Cd", "Te", "Cd", "Te", "Te", "Cd", "Te", "Te", "Te", "Cd", "Cd", "Cd", "Te", "Te", "Te", "Cd", "Cd", "Cd", "Te", "Te", "Te", "Cd", "Cd", "Cd", "Te", "Te", "Te", "Cd", "Cd", "Cd", "Te", "Te", "Te", "Cd", "Cd", "Cd", "Te", "Te", "Te", "Cd", "Cd", "Cd", "Te", "Te", "Te", "Cd", "Cd", "Cd", "Cd", "Te", "Cd", "Te", "Te", "Cd", "Cd", "Cd", "Cd", "Te", "Te", "Te", "Te", "Te", "Cd", "Lu", "Lu", "Te", "Lu", "Lu", "Si", "Si", "Lu", "Lu", "Si", "Si", "Si", "Si", "Lu", "Lu", "Si", "Si", "Si", "Si", "Lu", "Lu", "Si", "Si", "Lu", "Lu", "Si", "Si", "Si", "Si", "Lu", "Lu", "Si", "Si", "Si", "Si", "Lu", "Lu", "Si", "Si", "Lu", "Lu", "Si", "Si", "Si", "Si", "Lu", "Lu", "Si", "Si", "Si", "Si", "Lu", "Lu", "Si", "Si"], "cartesian_positions_angstrom": [[-12.027, 3.29, -18.572], [-5.104, -0.014, -18.597], [-9.152, 4.514, -18.173], [-2.216, 1.306, -18.156], [-2.387, 5.479, -18.075], [-9.378, 2.148, -17.954], [-13.677, 6.36, -17.464], [-6.724, 3.223, -17.388], [-4.097, 4.377, -16.915], [-4.169, 2.047, -16.918], [-11.111, 1.082, -16.847], [-10.879, 5.344, -16.7], [-1.495, 3.386, -16.317], [-8.339, 6.555, -16.335], [-12.658, 4.154, -15.867], [-5.71, 5.614, -15.87], [-3.001, 0.035, -15.477], [-10.021, 3.086, -15.193], [-13.191, 1.641, -15.064], [-7.256, 2.137, -14.406], [-4.622, 3.516, -14.324], [-0.345, 5.576, -14.272], [-2.161, 2.044, -13.527], [-11.206, 1.307, -13.157], [-9.21, 5.064, -11.902], [-4.632, 5.065, -11.751], [-13.847, 5.056, -11.484], [-7.031, 3.449, -11.446], [-11.509, 3.448, -11.418], [-2.284, 3.595, -11.107], [-9.323, 6.5, -9.49], [-6.98, 1.613, -9.328], [-4.664, 0.025, -9.257], [-2.332, 1.624, -9.134], [-11.491, 1.741, -9.118], [-13.804, 0.182, -9.219], [0.017, 4.96, -6.966], [-9.228, 4.997, -7.019], [-4.672, 4.91, -6.97], [-11.538, 3.385, -6.85], [-7.0, 3.245, -6.986], [-2.309, 3.347, -6.888], [-11.598, 1.64, -4.639], [-6.959, 1.64, -4.639], [-2.32, 1.64, -4.639], [-9.278, 0.0, -4.639], [-4.639, 0.0, -4.639], [0.0, 0.0, -4.639], [-9.278, 4.92, -2.32], [-4.639, 4.92, -2.32], [0.0, 4.92, -2.32], [-6.959, 3.28, -2.32], [-2.32, 3.28, -2.32], [-11.598, 3.28, -2.32], [-6.959, 1.64, 0.0], [-2.32, 1.64, 0.0], [-11.598, 1.64, 0.0], [-4.639, 0.0, 0.0], [0.0, 0.0, 0.0], [-9.278, 0.0, 0.0], [-4.639, 4.92, 2.32], [0.0, 4.92, 2.32], [-9.278, 4.92, 2.32], [-2.32, 3.28, 2.32], [-11.598, 3.28, 2.32], [-6.959, 3.28, 2.32], [-2.32, 1.64, 4.639], [-11.598, 1.64, 4.639], [-6.959, 1.64, 4.639], [0.0, 0.0, 4.639], [-9.278, 0.0, 4.639], [-4.639, 0.0, 4.639], [0.002, 4.872, 6.838], [-9.318, 4.993, 7.036], [-4.586, 4.96, 7.012], [-11.594, 3.236, 6.984], [-6.968, 3.394, 6.894], [-2.293, 3.211, 7.006], [-4.546, 0.145, 9.313], [-6.933, 1.683, 9.182], [-9.345, 0.162, 9.4], [-11.781, 1.645, 9.354], [-2.164, 1.729, 9.433], [-0.057, 6.295, 9.34], [-12.514, 4.161, 10.681], [-1.63, 4.306, 10.84], [-6.789, 3.557, 11.292], [-9.478, 4.646, 11.426], [-4.338, 5.073, 11.673], [-10.856, 1.202, 13.271], [-13.786, 4.877, 13.362], [-6.755, 1.637, 13.423], [-8.194, 5.446, 13.958], [-11.101, 4.025, 14.11], [-4.211, 0.282, 14.179], [-1.696, 1.718, 14.456], [-12.978, 0.608, 15.215], [-5.897, 3.834, 15.314], [-9.988, 1.653, 15.676], [-3.232, 4.701, 15.705], [-0.499, 3.89, 16.166], [-7.359, 0.655, 16.265], [-11.519, 5.155, 16.641], [-4.599, 1.779, 16.717], [-11.819, 2.778, 16.666], [-4.841, 5.999, 16.792], [-2.133, 0.422, 17.262], [-9.073, 3.815, 17.296], [-13.392, 6.048, 17.792], [-6.422, 2.784, 17.872], [-6.669, 5.164, 18.094], [-13.606, 1.874, 18.036], [-10.743, 0.687, 18.419], [-3.772, 3.931, 18.473], [-7.937, 1.249, 18.968], [-0.959, 4.525, 18.94], [-12.063, 3.938, 19.365], [-5.117, 0.644, 19.424], [-9.145, 5.205, 19.799], [-2.178, 1.887, 19.78], [-9.445, 2.8, 19.992], [-2.477, 6.052, 19.995], [-6.745, 3.74, 20.578], [-13.689, 0.445, 20.541], [-10.989, 6.056, 21.071], [-4.015, 2.763, 21.079], [-11.244, 1.874, 21.284], [-4.268, 5.14, 21.282], [-8.395, 0.673, 21.72], [-1.415, 3.937, 21.713], [-5.558, 1.308, 22.181], [-12.519, 4.572, 22.171], [-9.705, 3.946, 22.654], [-2.728, 0.663, 22.641], [-6.873, 5.141, 23.096], [-13.788, 1.868, 23.062], [-7.106, 2.768, 23.271], [-0.13, 6.054, 23.279], [-4.387, 3.767, 23.789], [-11.352, 0.435, 23.804], [-8.652, 6.064, 24.374], [-1.668, 2.762, 24.382], [-8.939, 1.892, 24.568], [-1.965, 5.179, 24.555], [-6.019, 0.644, 24.926], [-12.959, 3.913, 24.976], [-3.216, 1.197, 25.4], [-10.164, 4.571, 25.456]]}}, {"contact_face": "(10-11)", "contact_strains_percent": [1.8, 0.8], "area_angstrom2": 91.3, "formula": "Cd34Lu25Si35Te38", "electron_barrier_eV": 0.1, "hole_barrier_eV": 1.14, "interface_energy_J_per_m2": 0.32, "rough_electron_barriers_at_the_semiconductors_upper_and_lower_faces_from_the_field_in_its_middle_eV": [0.0, 0.2], "k_mesh": [4, 2, 1], "largest_force_eV_per_angstrom": 0.082, "relaxation_settled": true, "thickest_mixed_layer_angstrom": 0.0, "contact_atoms": 60, "contact_atoms_over_3.6_angstrom_from_the_semiconductors": 40, "structure_from_the_learned_potential": {"lattice_angstrom": [[0.0, 6.561, 0.0], [-13.917, 0.0, 0.0], [0.588, -2.757, 40.44]], "species": ["Lu", "Lu", "Si", "Si", "Si", "Si", "Lu", "Lu", "Si", "Si", "Si", "Si", "Lu", "Lu", "Si", "Lu", "Lu", "Te", "Te", "Cd", "Te", "Te", "Cd", "Te", "Cd", "Cd", "Te", "Te", "Cd", "Te", "Cd", "Te", "Te", "Te", "Cd", "Cd", "Cd", "Te", "Te", "Te", "Cd", "Cd", "Cd", "Te", "Te", "Te", "Cd", "Cd", "Cd", "Te", "Te", "Te", "Cd", "Cd", "Cd", "Te", "Te", "Te", "Cd", "Cd", "Cd", "Te", "Te", "Te", "Cd", "Cd", "Cd", "Te", "Te", "Te", "Cd", "Cd", "Cd", "Te", "Cd", "Te", "Cd", "Cd", "Te", "Cd", "Cd", "Te", "Te", "Cd", "Te", "Te", "Cd", "Te", "Lu", "Te", "Lu", "Lu", "Si", "Si", "Si", "Lu", "Lu", "Si", "Si", "Si", "Lu", "Lu", "Si", "Si", "Si", "Si", "Lu", "Lu", "Si", "Si", "Lu", "Lu", "Si", "Si", "Si", "Si", "Lu", "Lu", "Si", "Si", "Si", "Si", "Lu", "Lu", "Si", "Si", "Lu", "Lu", "Si", "Si", "Si", "Si"], "cartesian_positions_angstrom": [[-7.335, 3.039, -16.902], [-0.415, 6.31, -16.775], [-9.968, 1.912, -16.334], [-10.354, 4.338, -16.407], [-3.022, 0.945, -16.245], [-3.046, 5.173, -16.131], [-12.702, 2.886, -15.753], [-5.734, 6.218, -15.715], [-8.37, 5.21, -15.262], [-1.255, 4.196, -14.991], [-8.197, 1.028, -15.011], [-1.347, 1.823, -14.781], [-4.14, 3.048, -14.617], [-10.786, 6.383, -14.461], [-6.851, 3.772, -14.268], [-9.571, 3.154, -13.76], [-2.604, 6.205, -13.414], [-12.211, 1.889, -13.013], [-5.295, 0.859, -13.054], [-1.727, 2.696, -11.968], [-0.202, 5.182, -11.69], [-9.646, 5.293, -11.661], [-6.872, 3.367, -11.709], [-4.112, 4.358, -11.556], [-11.804, 3.741, -10.847], [-4.581, 6.488, -9.508], [-6.916, 1.714, -9.4], [-2.285, 1.594, -9.365], [-0.094, 6.45, -9.152], [-11.726, 1.668, -9.008], [-9.3, 0.234, -9.168], [-0.046, 4.844, -6.883], [-9.214, 4.963, -7.006], [-4.65, 4.976, -7.058], [-11.547, 3.404, -6.789], [-6.903, 3.26, -6.968], [-2.405, 3.232, -6.995], [-11.598, 1.64, -4.639], [-6.959, 1.64, -4.639], [-2.32, 1.64, -4.639], [-9.278, 0.0, -4.639], [-4.639, 0.0, -4.639], [0.0, 0.0, -4.639], [-9.278, 4.92, -2.32], [-4.639, 4.92, -2.32], [0.0, 4.92, -2.32], [-6.959, 3.28, -2.32], [-2.32, 3.28, -2.32], [-11.598, 3.28, -2.32], [-6.959, 1.64, 0.0], [-2.32, 1.64, 0.0], [-11.598, 1.64, 0.0], [-4.639, 0.0, 0.0], [0.0, 0.0, 0.0], [-9.278, 0.0, 0.0], [-4.639, 4.92, 2.32], [0.0, 4.92, 2.32], [-9.278, 4.92, 2.32], [-2.32, 3.28, 2.32], [-11.598, 3.28, 2.32], [-6.959, 3.28, 2.32], [-2.32, 1.64, 4.639], [-11.598, 1.64, 4.639], [-6.959, 1.64, 4.639], [0.0, 0.0, 4.639], [-9.278, 0.0, 4.639], [-4.639, 0.0, 4.639], [-0.087, 4.926, 6.978], [-9.257, 4.903, 6.934], [-4.6, 4.967, 7.055], [-11.642, 3.384, 6.84], [-6.892, 3.318, 6.901], [-2.364, 3.215, 6.989], [-11.714, 1.566, 9.035], [-9.289, 0.163, 9.106], [-6.869, 1.603, 9.193], [-0.122, 6.514, 9.311], [-4.562, 6.508, 9.459], [-2.352, 1.714, 9.456], [-11.584, 3.343, 11.136], [-6.839, 3.437, 11.267], [-9.241, 4.875, 11.279], [-0.028, 4.877, 11.682], [-2.478, 3.364, 11.786], [-4.68, 5.16, 12.005], [-11.373, 1.394, 13.318], [-9.948, 4.766, 13.973], [-6.412, 2.453, 13.949], [0.014, 0.07, 14.114], [-2.62, 1.454, 14.106], [-5.296, -0.0, 14.928], [-12.417, 3.488, 15.217], [-7.994, 5.798, 15.5], [-1.125, 4.512, 15.587], [-7.978, 1.527, 15.773], [-3.757, 3.504, 16.071], [-10.697, 0.259, 16.095], [-13.51, 1.461, 16.672], [-13.45, 5.717, 16.746], [-6.428, 4.396, 16.578], [-2.184, 0.236, 17.124], [-9.142, 3.665, 17.179], [-5.087, 1.482, 17.47], [-11.733, 4.603, 17.822], [-4.794, 5.7, 17.674], [-11.561, 2.23, 17.899], [-0.586, 3.498, 18.298], [-7.493, 0.192, 18.271], [-10.244, 6.208, 18.804], [-3.254, 2.448, 18.716], [-6.006, 3.515, 19.26], [-12.94, 0.279, 19.413], [-8.982, 2.248, 19.656], [-3.011, 4.83, 19.017], [-8.715, 4.631, 19.859], [-1.736, 0.946, 19.882], [-11.423, 3.588, 20.459], [-4.458, 0.334, 20.348], [-7.137, 1.361, 20.913], [-0.447, 4.823, 20.799], [-6.852, 5.527, 21.064], [-14.105, 2.437, 21.008], [-9.799, 0.208, 21.508], [-2.845, 3.47, 21.488], [-12.531, 5.707, 22.084], [-5.564, 2.846, 21.985], [-8.285, 3.526, 22.52], [-1.285, 0.284, 22.632], [-12.228, 1.546, 22.248], [-4.323, 5.468, 22.9], [-10.996, 4.121, 23.255], [-4.053, 1.281, 23.039]]}, "structure_relaxed_in_r2scan": {"lattice_angstrom": [[0.0, 6.561, 0.0], [-13.917, 0.0, 0.0], [0.546, -2.77, 40.509]], "species": ["Lu", "Lu", "Si", "Si", "Si", "Si", "Lu", "Lu", "Si", "Si", "Si", "Si", "Lu", "Lu", "Si", "Lu", "Lu", "Te", "Te", "Cd", "Te", "Te", "Cd", "Te", "Cd", "Cd", "Te", "Te", "Cd", "Te", "Cd", "Te", "Te", "Te", "Cd", "Cd", "Cd", "Te", "Te", "Te", "Cd", "Cd", "Cd", "Te", "Te", "Te", "Cd", "Cd", "Cd", "Te", "Te", "Te", "Cd", "Cd", "Cd", "Te", "Te", "Te", "Cd", "Cd", "Cd", "Te", "Te", "Te", "Cd", "Cd", "Cd", "Te", "Te", "Te", "Cd", "Cd", "Cd", "Te", "Cd", "Te", "Cd", "Cd", "Te", "Cd", "Cd", "Te", "Te", "Cd", "Te", "Te", "Cd", "Te", "Lu", "Te", "Lu", "Lu", "Si", "Si", "Si", "Lu", "Lu", "Si", "Si", "Si", "Lu", "Lu", "Si", "Si", "Si", "Si", "Lu", "Lu", "Si", "Si", "Lu", "Lu", "Si", "Si", "Si", "Si", "Lu", "Lu", "Si", "Si", "Si", "Si", "Lu", "Lu", "Si", "Si", "Lu", "Lu", "Si", "Si", "Si", "Si"], "cartesian_positions_angstrom": [[-7.355, 3.048, -16.917], [-0.435, 6.324, -16.835], [-9.96, 1.892, -16.341], [-10.285, 4.291, -16.376], [-3.025, 0.954, -16.275], [-3.079, 5.183, -16.126], [-12.683, 2.837, -15.773], [-5.737, 6.223, -15.731], [-8.395, 5.218, -15.261], [-1.251, 4.212, -15.009], [-8.205, 0.999, -15.013], [-1.365, 1.839, -14.832], [-4.129, 3.04, -14.648], [-10.788, 6.397, -14.459], [-6.822, 3.848, -14.288], [-9.545, 3.132, -13.759], [-2.655, 6.179, -13.406], [-12.198, 1.91, -13.006], [-5.316, 0.868, -13.056], [-1.715, 2.633, -12.033], [-0.232, 5.181, -11.687], [-9.658, 5.304, -11.664], [-6.809, 3.375, -11.755], [-4.093, 4.362, -11.448], [-11.813, 3.762, -10.856], [-4.563, 6.503, -9.522], [-6.913, 1.698, -9.402], [-2.277, 1.603, -9.327], [-0.107, 6.432, -9.166], [-11.732, 1.663, -9.004], [-9.309, 0.228, -9.198], [-0.044, 4.846, -6.86], [-9.213, 4.966, -6.993], [-4.655, 4.984, -7.027], [-11.548, 3.403, -6.817], [-6.903, 3.253, -7.003], [-2.412, 3.248, -7.012], [-11.598, 1.64, -4.639], [-6.959, 1.64, -4.639], [-2.32, 1.64, -4.639], [-9.278, 0.0, -4.639], [-4.639, 0.0, -4.639], [0.0, 0.0, -4.639], [-9.278, 4.92, -2.32], [-4.639, 4.92, -2.32], [0.0, 4.92, -2.32], [-6.959, 3.28, -2.32], [-2.32, 3.28, -2.32], [-11.598, 3.28, -2.32], [-6.959, 1.64, 0.0], [-2.32, 1.64, 0.0], [-11.598, 1.64, 0.0], [-4.639, 0.0, 0.0], [0.0, 0.0, 0.0], [-9.278, 0.0, 0.0], [-4.639, 4.92, 2.32], [0.0, 4.92, 2.32], [-9.278, 4.92, 2.32], [-2.32, 3.28, 2.32], [-11.598, 3.28, 2.32], [-6.959, 3.28, 2.32], [-2.32, 1.64, 4.639], [-11.598, 1.64, 4.639], [-6.959, 1.64, 4.639], [0.0, 0.0, 4.639], [-9.278, 0.0, 4.639], [-4.639, 0.0, 4.639], [-0.079, 4.932, 6.959], [-9.258, 4.91, 6.916], [-4.605, 4.975, 7.036], [-11.64, 3.38, 6.864], [-6.895, 3.319, 6.922], [-2.363, 3.228, 6.994], [-11.717, 1.586, 9.044], [-9.296, 0.18, 9.102], [-6.869, 1.608, 9.186], [-0.121, 6.519, 9.321], [-4.554, 6.517, 9.465], [-2.347, 1.726, 9.421], [-11.591, 3.353, 11.199], [-6.858, 3.449, 11.282], [-9.251, 4.897, 11.236], [-0.039, 4.887, 11.652], [-2.475, 3.352, 11.818], [-4.686, 5.148, 11.968], [-11.34, 1.41, 13.315], [-9.951, 4.804, 13.95], [-6.478, 2.424, 13.952], [0.022, 0.089, 14.106], [-2.614, 1.481, 14.075], [-5.265, 0.016, 14.928], [-12.376, 3.505, 15.2], [-7.953, 5.774, 15.467], [-1.101, 4.53, 15.56], [-8.007, 1.495, 15.789], [-3.665, 3.5, 16.16], [-10.719, 0.219, 16.087], [-13.542, 1.503, 16.642], [-13.417, 5.744, 16.713], [-6.375, 4.385, 16.552], [-2.144, 0.236, 17.174], [-9.125, 3.661, 17.188], [-5.029, 1.472, 17.509], [-11.733, 4.596, 17.803], [-4.775, 5.699, 17.651], [-11.584, 2.228, 17.867], [-0.546, 3.53, 18.305], [-7.459, 0.158, 18.294], [-10.227, 6.133, 18.808], [-3.222, 2.417, 18.751], [-5.982, 3.512, 19.254], [-12.928, 0.271, 19.403], [-8.948, 2.241, 19.679], [-3.08, 4.776, 18.991], [-8.704, 4.609, 19.867], [-1.717, 0.949, 19.909], [-11.431, 3.59, 20.456], [-4.47, 0.342, 20.371], [-7.141, 1.351, 20.931], [-0.424, 4.807, 20.841], [-6.915, 5.544, 21.075], [-14.101, 2.429, 21.012], [-9.81, 0.181, 21.533], [-2.852, 3.444, 21.536], [-12.557, 5.686, 22.116], [-5.584, 2.827, 22.034], [-8.331, 3.497, 22.55], [-1.323, 0.298, 22.682], [-12.274, 1.52, 22.257], [-4.347, 5.468, 22.943], [-11.05, 4.176, 23.283], [-4.088, 1.277, 23.076]]}}], "notes_on_the_results": {"notes": ["in cells 1 and 3 the two interfaces together are rich in the semiconductor's anions, as the search could choose among a face's endings and add atoms; a real contact with fewer to draw on could have another barrier", "at electron barriers under 0.12 eV the Fermi level is inside r²SCAN's own conduction band, whose electrons may hold the barrier up", "a negative interface energy may mean that the two crystals gain by reacting, or may come from where a free chemical potential was put in its range. The barrier is that of the arrangements found, and another search could give a different one", "the search could add or remove atoms at the chemical potentials given, as if from a reservoir, and the interface energy includes what that gained; had the two crystals been their only source, with pure elements left over, the same cells would give 0.77 J/m², or less if those elements reacted in turn", "the calculated gap is 0.2 to 0.4 eV narrower than the measured one"]}, "run_times": ["structure search with the learned potential PET-MAD, 3 runs (132 to 148 atoms): 778 to 877 s each on 16 vCPUs (AMD EPYC).", "r²SCAN relaxation in our DFT code, 3 runs (132 to 148 atoms): 1,121 to 1,908 s each on 16 vCPUs (AMD EPYC, Intel Xeon).", "r²SCAN single point in our DFT code, 3 runs (132 to 148 atoms): 1,413 to 1,976 s each on 16 vCPUs (AMD EPYC, Intel Xeon)."]}